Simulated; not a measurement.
{"formula": "InSiSe3", "space_group": "P-31m", "property": "point defect", "of": {"defect": "F on Se's site"}, "method": {"name": "HSE06 supercell at one k-point, with the atoms held where r²SCAN+rVV10 left them after a search in PBEsol, and corrected for its size", "program": "VASP 6.6.1, with our DFT code for the band gap and the permittivities, and pydefect 0.10.1 for the correction", "known_error": "Twenty donors' levels were 0.13 eV from measured ones on average, but the eight deeper than 0.1 eV were 0.3 off and the worst 1.2."}, "notes": ["Charges from +1 to −1 were calculated, in a supercell of 60 atoms whose images lie 11.3 Å apart. There, at one mean-value k-point, away from Γ, VASP relaxed nine defect structures with PBEsol, and then, with r²SCAN+rVV10, the best at each charge that the defect held. A relaxation stops, often at its first step in the second functional, once it is predicted to gain under 4 meV more in the first or 8 meV in the second, and that gain is counted. One that runs out of steps may have up to 50 meV left. The size correction (after Kumagai and Oba) uses a static permittivity of 6.4 to 16.7 by axis.", "Only the nearest neighbours are listed, so longer bonds may be left out.", "The remaining notes are on the crystal's structure and ground state.", "The gap in r²SCAN+rVV10 is typically 20 to 30% too narrow, by our tests."], "caution": "Some of these results are doubtful; see the notes after them.", "structure": {"cell": {"a": 6.519, "c": 6.788}, "sites": [["In", "2c", "1/3", "2/3", 0], ["Si", "2e", 0, 0, 0.1677], ["Se", "6k", 0.3362, 0, 0.2608]], "relaxed_in": "r²SCAN+rVV10", "starting_structure": "a calculated one, made by putting other elements into a structure from the Materials Project or the Crystallography Open Database and relaxing it with the learned potential PET-OMat"}, "values": {"host_band_gap_eV": 1.64, "stable_charges": [1, -1], "further_charges_may_be_stable": true, "transition_levels": [{"charges": "+1/-1", "above_valence_band_eV": 1.58, "below_conduction_band_eV": 0.06}]}, "ground_state": {"method": "r²SCAN+rVV10", "program": "our DFT code", "energy_above_hull_meV_per_atom": 0, "magnetic_order": "none"}, "notes_on_the_results": {"notes": ["VASP then ran HSE06 on four of the defect's structures and on the perfect cell, with the atoms held. Those are the states that were stable in r²SCAN or might become so, and the hybrid hasn't tested any other charge. The valence-band top is the perfect cell's highest level, moved by r²SCAN's step from its k-point to the true top, and the gap of 1.6 eV is HSE06's by our DFT code.", "As the Fermi level rises through the gap, the defect's charge goes from +1 to −1. (+1/−1) lies 1.58 eV above the valence-band top and 0.06 eV below the conduction-band bottom. It takes more than one electron at once, but there the charge 0 lies 0.03 eV higher, so near that a negative U isn't shown.", "Counting from the valence-band top, the study from r²SCAN+rVV10's energies, in the same gap, has (+1/0) at 1.36 eV; (0/−1) unsettled at 1.60 eV. That study's energy at a charge of 0 isn't plain r²SCAN's, whose self-interaction tends to spread a carrier. The trapped electron's energy is taken from its orbital, as calculated in the same structure without that carrier. Not all of that study's levels are settled.", "At a charge of +1, it has 1 Si at 1.63 Å, where Se had 1 Si at 2.28 Å, and lies 0.8 Å off the site. At a charge of −1, it has 1 Si at 1.63 Å, where Se had 1 Si at 2.28 Å, and lies 1.0 Å off the site.", "The level (+1/−1) lies so near the conduction-band bottom that the charge −1 may not be stable."]}, "run_times": {"this_property": ["Our DFT code, r²SCAN single point, 2 runs (10 atoms): 7 s (4×4×4 k-mesh) and 15 s (192 k-points) on 4 vCPUs (Intel Xeon).", "Our DFT code, r²SCAN single point with band energies, 4 runs (10 atoms): from 7 s (4×4×4 k-mesh, bands at 15 k-points) to 13 s (4×4×4 k-mesh, bands at 55 k-points) on 4 vCPUs, summing to 40 s.", "Our DFT code, HSE06 single point with band energies (10 atoms, 4×4×4 k-mesh, bands at 3 k-points): 64 s on 16 vCPUs (AMD EPYC).", "Our DFT code, r²SCAN DFPT Γ-point phonons, permittivity and Born charges with their ground state (10 atoms, 4×4×4 k-mesh, 6×6×6 k-mesh for the density and further k-points of its own for the field's response): 80 s on 16 vCPUs (AMD EPYC).", "pydefect, finite-size charge corrections, 22 runs: 2 to 4 s each on 4 vCPUs (AMD EPYC), summing to 65 s.", "Its runs, timed or not, include those on the perfect crystal, and the semilocal search for the defect's structures."]}}